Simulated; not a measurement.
{"material": "amorphous SiO₂/largely crystalline HfO₂ with an oxide layer of 75% Ge and 25% Nb", "family": "dipole layers between amorphous silica and largely crystalline hafnia", "design": {"dopant": "Nb", "codopant": "Ge", "share": 75}, "added_cations_1e14_per_cm2": {"Ge": 5.44, "Nb": 1.81}, "method": "Learned potentials made this structure. NEP89 quenched the two films, and PET-MAD relaxed them, and then, with every mass set to 25 u, melted the middle of the stack at 5000 K, held it at 3200 K for 4.5 ps, cooled it to 1400 K in 9 ps and then to 100 K, and relaxed it. r²SCAN at 500 eV (PAW, Γ point, dipole correction) then relaxed it for up to 12 steps, towards 0.12 eV/Å. Atoms tagged 0 stayed where the potentials put them, and those tagged 2 moved as one body. The undoped stacks' and crystalline oxides' values were calculated beforehand in the DFT code, with the same PAW files. A threshold shift is the vacuum step of a blank, which is the same stack with a layer of HfO₂, less this stack's.", "check_against_measurements": "This method missed its check: for six elements, differences between mean shifts were 0.32 V off, where 0.25 was allowed and predicting no change gives 0.44. That supports a large change's direction, and not its size. The other quantities are unchecked. No measured shift was compared for Ge. No measured shift was compared for Nb.", "limits": "There is no silicon channel, gate metal or fixed charge, and the layer was put at the interface by hand. The potentials have no explicit long-range electrostatics. PET-MAD's energies favour large dipoles more than r²SCAN's do, so it probably exaggerates differences between layers. The slab's free faces can set its gap. The melt's height is fixed by an assumed volume for each oxide, which the added thickness mostly repeats.", "note": "This is one small glass. Its step scatters from glass to glass by 0.6 to 1.2 V, depending on the layer, so only the mean of many is a prediction. A state's shares are as the DFT code divides it among the atoms, and another division would give other shares.", "zero_of_the_shifts": "The blank only adds HfO₂ to HfO₂, which should shift nothing, yet its vacuum step lies 0.26 ± 0.05 V from that of the stack with no layer, for an unknown cause. So the zero of these shifts is unsure by about that much, and those from the blank were mostly more negative than the measured ones. This layer's mean shift is negative from the blank and positive from the stack with no layer, so the calculation doesn't show which way it moves a threshold.", "threshold_shift_of_all_cells_V": {"mean": -0.084, "standard_error": 0.078, "cells": 128, "mean_from_the_stack_with_no_layer": 0.18}, "r2SCAN": {"vacuum_step_hafnia_less_silica_eV": -2.027, "slab_gap_eV": 3.075, "highest_filled_state_shares": {"O": 0.94, "Si": 0.01, "Hf": 0.04, "Ge": 0.0, "Nb": 0.0}, "lowest_empty_state_shares": {"O": 0.32, "Si": 0.0, "Hf": 0.09, "Ge": 0.0, "Nb": 0.59}, "threshold_shift_V": 0.732, "largest_force_left_eV_per_angstrom": 0.097, "dopants": {"Ge": {"effective_coordination_number": 4.23, "oxygen_bond_angstrom": 1.776, "share_of_its_oxygens_on_Si": 0.52, "share_of_its_oxygens_on_Hf": 0.33}, "Nb": {"effective_coordination_number": 4.24, "oxygen_bond_angstrom": 1.903, "share_of_its_oxygens_on_Si": 0.22, "share_of_its_oxygens_on_Hf": 0.67}}, "Si_O_Si_bridges": 40, "oxygens_on_one_Si": 16, "O_O_bonds": 0}, "structure_from_the_learned_potentials": {"cell_angstrom": [10.5, 10.5, 29.0], "elements": "O O Si O O O O Si O O O Si O O O Si O Si Si O O O O O O O Si O Si Si O O O Si O O Si O Si O Si O O O O Si O O Si O Si O O O O Si O O Si O O Si Si O O Si Si O Si Si O O O O Hf O O O O O O O O O Hf Hf O Hf Hf O O Hf O Hf O O O Hf O Hf Hf O O O O O O Hf Hf O O O Hf Hf O O Hf O Hf O O Hf O O O Hf O O O O Hf Hf O Hf O O O Hf O O O O Hf Hf Ge O Ge O O O O O O O O O Nb Ge O O O Ge Nb Ge O O Ge O O", "tags": "1000100110000110010010110010011010101111100110011111001110000100111100112212111222122212111221121121212122212211121212112222122111122211211121211111111111111111111111111", "positions_angstrom": [[6.93, 7.694, 10.239], [10.329, 9.98, 5.322], [3.38, 1.358, 6.025], [6.757, 5.049, 8.219], [0.981, 9.498, 9.635], [6.169, 8.656, 5.522], [4.841, 9.188, 7.704], [2.549, 7.389, 15.372], [3.116, 2.711, 16.634], [3.032, 5.545, 5.097], [8.821, 7.913, 5.398], [7.364, 7.682, 6.065], [7.902, 3.769, 6.25], [9.003, 9.271, 9.32], [2.729, 2.476, 9.955], [0.332, 0.782, 6.14], [10.494, 8.426, 7.43], [3.975, 2.198, 9.032], [10.331, 9.633, 8.519], [9.469, 2.91, 8.246], [9.241, 4.247, 10.831], [4.723, 3.605, 8.846], [4.867, 6.22, 9.54], [6.736, 10.024, 9.066], [10.488, 4.592, 6.542], [1.016, 7.548, 5.131], [10.151, 3.543, 9.638], [3.54, 8.05, 5.759], [9.413, 3.357, 6.685], [5.318, 7.471, 10.481], [8.214, 0.128, 13.621], [0.295, 0.471, 7.744], [0.296, 2.311, 10.48], [10.304, 8.426, 5.8], [4.813, 7.151, 11.98], [1.853, 0.997, 5.704], [1.094, 9.561, 11.234], [3.5, 6.068, 15.792], [1.751, 1.996, 11.127], [6.586, 1.876, 20.075], [9.453, 9.614, 13.369], [9.912, 2.078, 5.818], [6.963, 6.157, 5.762], [6.05, 4.285, 10.862], [0.758, 4.608, 9.018], [3.625, 4.202, 5.863], [1.872, 6.428, 7.262], [1.977, 8.283, 11.646], [7.56, 8.645, 9.06], [4.769, 0.932, 9.646], [5.64, 4.798, 9.388], [10.091, 9.58, 11.873], [3.558, 1.579, 7.632], [3.666, 2.724, 5.173], [10.129, 3.946, 16.387], [5.135, 9.963, 9.105], [3.232, 7.976, 14.036], [4.324, 0.111, 5.558], [2.386, 6.914, 5.778], [5.187, 4.408, 6.23], [7.48, 7.823, 7.665], [9.082, 4.497, 12.473], [4.714, 9.126, 6.103], [2.556, 3.998, 7.086], [8.908, 8.15, 13.817], [6.073, 3.922, 12.447], [0.702, 0.174, 15.565], [0.251, 9.805, 14.288], [6.7, 4.818, 6.607], [1.29, 4.928, 7.498], [7.488, 4.642, 12.878], [4.571, 8.872, 10.156], [6.453, 5.754, 23.839], [1.203, 8.508, 22.078], [2.835, 3.473, 18.432], [1.194, 5.78, 21.887], [0.976, 6.999, 15.079], [2.347, 0.158, 18.084], [8.851, 6.032, 15.46], [4.707, 8.51, 22.067], [4.705, 0.534, 21.882], [6.453, 0.504, 23.834], [1.08, 2.376, 18.38], [2.95, 5.755, 23.833], [9.955, 9.628, 22.376], [8.201, 1.791, 23.471], [3.015, 4.704, 20.273], [8.202, 7.04, 23.469], [1.365, 0.901, 19.748], [9.852, 1.939, 20.041], [2.416, 5.693, 12.397], [4.703, 1.792, 23.465], [4.701, 3.258, 22.076], [4.746, 0.804, 19.786], [6.475, 7.181, 19.855], [9.952, 8.192, 23.903], [4.616, 7.402, 18.191], [9.874, 8.842, 18.387], [6.45, 8.195, 23.89], [4.58, 6.066, 19.867], [4.702, 7.044, 23.46], [2.814, 8.466, 16.508], [6.45, 2.945, 23.9], [6.413, 4.605, 20.094], [1.198, 3.255, 22.076], [9.95, 5.75, 23.839], [8.209, 8.504, 22.078], [2.967, 8.723, 18.48], [9.948, 4.374, 22.369], [9.949, 2.943, 23.896], [6.309, 7.336, 16.476], [9.878, 4.713, 20.163], [8.259, 6.141, 19.845], [2.949, 4.376, 22.369], [10.127, 9.981, 20.041], [2.956, 8.194, 23.89], [3.731, 0.879, 16.534], [9.956, 0.502, 23.848], [10.011, 3.601, 18.314], [2.949, 7.252, 20.046], [2.95, 2.944, 23.896], [2.956, 9.627, 22.365], [8.208, 0.529, 21.891], [4.704, 5.78, 21.883], [1.13, 7.847, 18.432], [1.201, 1.791, 23.468], [2.957, 0.503, 23.832], [0.019, 9.94, 16.873], [4.456, 4.9, 18.156], [6.296, 9.81, 20.232], [6.478, 3.485, 18.391], [6.453, 4.376, 22.37], [8.199, 3.251, 22.076], [1.2, 7.042, 23.467], [8.26, 5.051, 18.101], [9.916, 5.846, 12.86], [8.2, 5.779, 21.887], [1.159, 6.233, 19.813], [8.272, 7.558, 17.948], [3.017, 9.93, 20.283], [1.198, 0.533, 21.887], [9.841, 7.292, 20.009], [6.459, 9.627, 22.365], [6.43, 8.7, 18.498], [4.921, 6.122, 16.797], [9.746, 3.341, 13.418], [9.899, 6.815, 14.311], [5.307, 0.682, 15.241], [1.848, 0.456, 11.578], [7.462, 2.433, 15.455], [1.803, 4.104, 14.638], [4.648, 4.285, 13.213], [8.2, 2.432, 18.277], [8.06, 10.104, 18.419], [2.197, 2.837, 12.414], [2.288, 0.331, 15.387], [8.263, 1.007, 19.769], [2.852, 4.218, 13.225], [3.054, 2.046, 19.982], [6.274, 2.335, 12.767], [4.957, 2.197, 18.223], [0.238, 3.281, 14.905], [6.82, 1.322, 14.312], [3.125, 7.286, 12.464], [1.286, 4.913, 18.336], [6.32, 4.902, 16.613], [7.707, 6.167, 16.708], [4.842, 10.004, 18.095], [0.044, 1.623, 15.356]]}, "structure_after_r2SCAN": {"cell_angstrom": [10.5, 10.5, 29.0], "elements": "O O Si O O O O Si O O O Si O O O Si O Si Si O O O O O O O Si O Si Si O O O Si O O Si O Si O Si O O O O Si O O Si O Si O O O O Si O O Si O O Si Si O O Si Si O Si Si O O O O Hf O O O O O O O O O Hf Hf O Hf Hf O O Hf O Hf O O O Hf O Hf Hf O O O O O O Hf Hf O O O Hf Hf O O Hf O Hf O O Hf O O O Hf O O O O Hf Hf O Hf O O O Hf O O O O Hf Hf Ge O Ge O O O O O O O O O Nb Ge O O O Ge Nb Ge O O Ge O O", "tags": "1000100110000110010010110010011010101111100110011111001110000100111100112212111222122212111221121121212122212211121212112222122111122211211121211111111111111111111111111", "positions_angstrom": [[6.991, 7.683, 10.229], [10.329, 9.98, 5.322], [3.38, 1.358, 6.025], [6.757, 5.049, 8.219], [1.017, 9.461, 9.597], [6.169, 8.656, 5.522], [4.841, 9.188, 7.704], [2.841, 7.453, 15.353], [3.511, 2.835, 16.6], [3.032, 5.545, 5.097], [8.821, 7.913, 5.398], [7.364, 7.682, 6.065], [7.902, 3.769, 6.25], [9.016, 9.289, 9.335], [2.741, 2.488, 9.936], [0.332, 0.782, 6.14], [10.494, 8.426, 7.43], [3.99, 2.191, 9.026], [10.331, 9.633, 8.519], [9.469, 2.91, 8.246], [9.342, 4.287, 10.842], [4.723, 3.605, 8.846], [4.894, 6.198, 9.574], [6.748, 10.022, 9.06], [10.488, 4.592, 6.542], [1.016, 7.548, 5.131], [10.185, 3.535, 9.632], [3.54, 8.05, 5.759], [9.413, 3.357, 6.685], [5.391, 7.456, 10.478], [8.52, 0.207, 13.68], [0.295, 0.471, 7.744], [0.32, 2.297, 10.48], [10.304, 8.426, 5.8], [4.95, 7.146, 11.994], [1.853, 0.997, 5.704], [1.189, 9.525, 11.187], [3.859, 6.173, 15.743], [1.786, 1.988, 11.112], [6.99, 2.022, 20.043], [9.726, 9.666, 13.406], [9.912, 2.078, 5.818], [6.963, 6.157, 5.762], [6.176, 4.256, 10.826], [0.788, 4.594, 9.016], [3.625, 4.202, 5.863], [1.872, 6.428, 7.262], [2.092, 8.254, 11.589], [7.585, 8.649, 9.051], [4.769, 0.918, 9.647], [5.664, 4.778, 9.391], [10.203, 9.504, 11.866], [3.558, 1.579, 7.632], [3.666, 2.724, 5.173], [10.468, 4.018, 16.392], [5.149, 9.952, 9.105], [3.399, 8.04, 13.968], [4.324, 0.111, 5.558], [2.386, 6.914, 5.778], [5.187, 4.408, 6.23], [7.48, 7.823, 7.665], [9.233, 4.601, 12.468], [4.714, 9.126, 6.103], [2.556, 3.998, 7.086], [9.218, 8.254, 14.028], [6.258, 3.942, 12.417], [1.047, 0.273, 15.464], [0.624, 9.929, 14.158], [6.7, 4.818, 6.607], [1.29, 4.928, 7.498], [7.632, 4.738, 12.847], [4.622, 8.847, 10.16], [6.87, 5.909, 23.793], [1.62, 8.663, 22.032], [3.231, 3.596, 18.393], [1.612, 5.935, 21.841], [1.26, 7.02, 15.119], [2.729, 0.27, 18.032], [9.141, 5.979, 15.379], [5.124, 8.665, 22.021], [5.122, 0.69, 21.836], [6.87, 0.659, 23.788], [1.476, 2.496, 18.354], [3.368, 5.91, 23.787], [10.373, 9.783, 22.33], [8.618, 1.946, 23.425], [3.425, 4.839, 20.236], [8.619, 7.195, 23.423], [1.767, 1.023, 19.702], [10.242, 2.068, 20.022], [2.577, 5.689, 12.352], [5.12, 1.948, 23.419], [5.119, 3.413, 22.03], [5.156, 0.935, 19.734], [6.88, 7.33, 19.797], [10.37, 8.348, 23.857], [5.007, 7.525, 18.144], [10.269, 8.957, 18.314], [6.868, 8.35, 23.844], [4.976, 6.199, 19.821], [5.12, 7.2, 23.414], [3.147, 8.55, 16.465], [6.868, 3.1, 23.854], [6.81, 4.744, 20.048], [1.616, 3.411, 22.03], [10.367, 5.906, 23.793], [8.626, 8.66, 22.032], [3.358, 8.833, 18.43], [10.365, 4.53, 22.323], [10.366, 3.098, 23.85], [6.679, 7.447, 16.426], [10.278, 4.856, 20.134], [8.65, 6.271, 19.796], [3.366, 4.531, 22.323], [10.549, 10.114, 19.968], [3.373, 8.349, 23.844], [4.071, 0.991, 16.488], [10.373, 0.657, 23.802], [10.403, 3.709, 18.304], [3.348, 7.386, 20.007], [3.367, 3.099, 23.85], [3.373, 9.782, 22.319], [8.625, 0.684, 21.845], [5.121, 5.935, 21.837], [1.523, 7.963, 18.406], [1.618, 1.946, 23.422], [3.374, 0.658, 23.786], [0.403, 10.007, 16.772], [4.824, 5.038, 18.117], [6.726, 9.964, 20.175], [6.878, 3.603, 18.341], [6.87, 4.531, 22.324], [8.616, 3.406, 22.03], [1.617, 7.197, 23.421], [8.622, 5.163, 18.069], [10.079, 5.969, 12.799], [8.617, 5.934, 21.841], [1.548, 6.368, 19.768], [8.675, 7.67, 17.854], [3.429, 10.067, 20.235], [1.615, 0.688, 21.841], [10.218, 7.432, 19.949], [6.876, 9.782, 22.319], [6.833, 8.826, 18.425], [5.284, 6.241, 16.744], [9.92, 3.475, 13.439], [10.196, 6.853, 14.304], [5.642, 0.717, 15.22], [1.91, 0.44, 11.525], [7.728, 2.52, 15.486], [2.047, 4.146, 14.611], [4.806, 4.234, 13.161], [8.597, 2.54, 18.249], [8.466, 10.22, 18.37], [2.262, 2.834, 12.395], [2.632, 0.464, 15.328], [8.655, 1.127, 19.72], [3.022, 4.203, 13.152], [3.459, 2.172, 19.936], [6.546, 2.376, 12.764], [5.355, 2.318, 18.187], [0.472, 3.361, 14.873], [7.128, 1.409, 14.314], [3.252, 7.294, 12.427], [1.675, 5.037, 18.308], [6.672, 5.011, 16.58], [8.061, 6.261, 16.658], [5.235, 10.121, 18.05], [0.325, 1.697, 15.302]]}, "run_times": ["melt and quench of 2 cells with the learned potential PET-MAD, 64 runs (169 atoms): 3,325 to 6,371 s each on 4 vCPUs (AMD EPYC, Intel Xeon).", "r²SCAN relaxation, 128 runs (169 atoms): 109 to 1,990 s each on 16 vCPUs (AMD EPYC, Intel Xeon).", "HSE06 single point, 4 runs (169 atoms): 419 to 728 s each on 16 vCPUs (AMD EPYC, Intel Xeon)."]}